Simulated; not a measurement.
{"formula": "Mn3FeS4", "space_group": "P-43m", "property": "phonon spectrum", "method": {"name": "harmonic phonons by finite displacements in r²SCAN", "program": "Our DFT code for the forces and phonopy 4.13 for the interpolation, with our own scripts for the force constants and sums", "known_error": "In our tests of r²SCAN, 11 of 136 crystals with a measured structure had an imaginary mode, and in 7 crystals whose lowest mode was at 20i to 73i cm⁻¹, VASP's lay within 9 cm⁻¹ of it."}, "notes": ["The force constants are from frozen waves at 6 distinct wavevectors, on a superlattice that is at least 11 Å across.", "Its magnetic state has less symmetry than its space group, as has any distortion that comes with it, which can split modes, and where it makes two kinds of one named point, the softer is listed.", "The LO–TO splitting is from Born charges and ε∞ found by perturbation theory in our DFT code with PBEsol+U, on the crystal as relaxed in PBEsol+U, with a U of 3.5 eV on Fe and 3.9 eV on Mn, so the longitudinal modes and the highest frequency are less sure than the rest.", "The optical frequencies at Γ are without the shift of the longitudinal modes.", "The zone's boundary is listed only where a wave doubles the cell.", "The forces are those of its calculated ferrimagnetic order at 0 K.", "The dispersion's lines are in the reciprocal axes of the conventional cell, and run from Γ up to the wave that doubles the primitive cell. A point with * is interpolated, which is least sure for the lowest branches, and can make a real mode imaginary. At ζ = 0 the longitudinal modes have their shift for that direction. The moments make some equivalent directions unlike. Each line is only one of those, and its indices don't say which.", "A negative frequency is an imaginary one.", "The remaining notes are on the crystal's structure and ground state.", "r²SCAN's large moments can open a gap in a chalcogenide or pnictide of Fe, Co or Ni that is really a metal, as FeSe is, though a real gap may also be over twice as wide.", "r²SCAN can choose the wrong magnetic order, or give one to a crystal that really has none."], "caution": "Some of these results are doubtful; see the notes after them.", "structure": {"cell": {"a": 5.613}, "sites": [["Mn", "3c", 0, 0.5, 0.5], ["Fe", "1b", 0.5, 0.5, 0.5], ["S", "4e", 0.2606, 0.2606, 0.2606]], "relaxed_in": "r²SCAN", "starting_structure": "a calculated one from the Open Quantum Materials Database"}, "values": {"has_imaginary_modes": true, "most_imaginary_frequency_cm-1": -106, "most_imaginary_at": "X", "highest_frequency_cm-1": 349, "optical_frequencies_at_gamma_cm-1": [-104, 77, 83, 83, 154, 161, 161, 184, 184, 272, 274, 278, 279, 288, 288, 288, 293, 293, 319, 319, 323], "highest_longitudinal_frequency_at_gamma_cm-1": 349, "frequencies_at_zone_boundary_cm-1": {"X": [-106, 41, 42, 71, 77, 86, 94, 158, 162, 165, 171, 178, 268, 271, 272, 283, 283, 283, 289, 295, 317, 320, 320, 335], "M": [-101, 39, 70, 76, 76, 92, 92, 130, 171, 171, 176, 179, 271, 271, 279, 280, 282, 290, 290, 294, 304, 322, 322, 325], "R": [47, 47, 47, 71, 98, 98, 118, 125, 166, 166, 174, 216, 280, 280, 284, 284, 289, 290, 291, 296, 300, 317, 322, 322]}, "dispersion_cm-1": {"(ζ, 0, 0)": {"ζ = 0": [-104, 0, 0, 0, 77, 83, 83, 154, 161, 162, 184, 186, 272, 274, 278, 279, 288, 288, 288, 293, 317, 319, 323, 349], "ζ = 1/8*": [-104, 14, 16, 28, 76, 82, 85, 155, 161, 162, 183, 185, 272, 273, 277, 278, 287, 287, 290, 293, 317, 319, 322, 347], "ζ = 1/4*": [-105, 27, 29, 55, 75, 81, 88, 157, 163, 163, 179, 181, 270, 272, 274, 278, 286, 286, 291, 292, 317, 320, 322, 342], "ζ = 3/8*": [-105, 37, 38, 73, 77, 78, 91, 160, 161, 164, 173, 179, 268, 272, 272, 280, 284, 285, 290, 294, 317, 320, 321, 337], "ζ = 1/2": [-106, 41, 42, 71, 77, 86, 94, 158, 162, 165, 171, 178, 268, 271, 272, 283, 283, 283, 289, 295, 317, 320, 320, 335]}, "(ζ, ζ, 0)": {"ζ = 0": [-104, 0, 0, 0, 77, 83, 83, 154, 161, 162, 184, 186, 272, 274, 278, 279, 288, 288, 288, 293, 317, 319, 323, 349], "ζ = 1/8*": [-104, 22, 23, 38, 76, 82, 85, 156, 160, 164, 180, 186, 272, 273, 276, 278, 287, 289, 289, 292, 316, 321, 322, 344], "ζ = 1/4*": [-104, 43, 44, 67, 75, 78, 87, 155, 163, 168, 173, 183, 268, 272, 275, 280, 284, 289, 290, 292, 313, 320, 323, 335], "ζ = 3/8*": [-102, 48, 60, 74, 79, 83, 88, 139, 169, 171, 174, 180, 270, 271, 278, 281, 282, 289, 291, 293, 308, 320, 323, 327], "ζ = 1/2": [-101, 39, 70, 76, 76, 92, 92, 130, 171, 171, 176, 179, 271, 271, 279, 280, 282, 290, 290, 294, 304, 322, 322, 325]}, "(ζ, ζ, ζ)": {"ζ = 0": [-91, 0, 0, 0, 77, 83, 83, 154, 161, 162, 184, 186, 274, 276, 278, 279, 288, 288, 288, 293, 315, 319, 321, 345], "ζ = 1/8*": [-67, 27, 29, 51, 76, 82, 85, 157, 160, 164, 179, 185, 270, 276, 277, 280, 287, 288, 289, 294, 313, 321, 322, 340], "ζ = 1/4*": [29, 49, 57, 69, 82, 82, 103, 153, 163, 168, 168, 188, 268, 274, 279, 282, 286, 288, 291, 295, 309, 323, 323, 330], "ζ = 3/8*": [49, 53, 56, 68, 89, 92, 119, 136, 166, 166, 173, 205, 273, 275, 282, 284, 288, 291, 293, 294, 304, 320, 323, 323], "ζ = 1/2": [47, 47, 47, 71, 98, 98, 118, 125, 166, 166, 174, 216, 280, 280, 284, 284, 289, 290, 291, 296, 300, 317, 322, 322]}}, "density_of_states": {"bin_width_cm-1": 20, "percent_of_modes": [0, 2, 7, 8, 8, 1, 2, 4, 13, 3, 0, 0, 0, 12, 21, 5, 12, 0], "percent_imaginary": 1.8}, "mean_frequency_cm-1": null, "zero_point_energy_meV_per_atom": null, "vibrational_entropy_J_per_K_mol_atoms": null, "isochoric_heat_capacity_J_per_K_mol_atoms": null}, "ground_state": {"method": "r²SCAN", "program": "our DFT code", "energy_above_hull_meV_per_atom": 91, "magnetic_order": "ferrimagnetic"}, "notes_on_the_results": {"notes": ["There are imaginary modes at 3 of the 6 wavevectors that were calculated. The lowest calculated mode is 106i cm⁻¹ at X. It has 76% of its kinetic energy on Mn and 20% on S, and moves the atoms mostly across the wavevector. Mn moves furthest. So the crystal would distort at 0 K, unless zero-point motion prevents it. Heat can make such a structure stable, which harmonic phonons can't show.", "The sums over the modes don't count as values, since they need every mode to be real. With every imaginary mode, which is 1.8% of all, taken as a real one of the same size, the sums over the zone give a mean frequency of 204 cm⁻¹, a zero-point energy of 37.9 meV per atom, and at 298 K an entropy of 31.0 and a heat capacity of 22.7 J/(K·mol of atoms). The lowest gap in the spectrum runs from 216 to 264 cm⁻¹.", "The remaining notes are on the crystal's structure and ground state.", "In its magnetic order, a distortion strains the crystal by up to 1.4% and shifts atoms by up to 0.02 Å, which is averaged out in the structure that is given."]}, "run_times": {"this_property": ["Our DFT code, r²SCAN single point (8 atoms, 288 k-points, spin-polarised): 28 s on 4 vCPUs (Intel Xeon).", "Our DFT code, r²SCAN single point, 37 runs (spin-polarised): from 19 s (8 atoms, 288 k-points) to 1.9 min (16 atoms, 144 k-points) on 16 vCPUs, summing to 38 min.", "Our DFT code, PBEsol+U single point, 5 runs (8 atoms, spin-polarised): from 6 s (36 k-points, light settings) to 18 s (200 k-points) on 4 vCPUs (Intel Xeon), summing to 48 s.", "Our DFT code, PBEsol+U search for the lowest filling of the orbitals, 2 runs (8 atoms, 3×3×3 k-mesh, spin-polarised, light settings): 7 to 16 s each on 4 vCPUs (Intel Xeon).", "Our DFT code, PBEsol+U relaxation (8 atoms, 48 k-points, spin-polarised, 6 steps): 18 s on 4 vCPUs (Intel Xeon).", "Our DFT code, PBEsol+U single point with band energies, 2 runs (8 atoms, 200 k-points, spin-polarised): 21 s (bands at 18 k-points) and 28 s (bands at 56 k-points) on 4 vCPUs (Intel Xeon).", "Our DFT code, PBEsol+U DFPT permittivity and Born charges with their ground state (8 atoms, 5×5×5 k-mesh, further k-points of its own for the field's response, spin-polarised): 67 s on 16 vCPUs (Intel Xeon).", "phonopy, phonon spectrum and thermal properties from given force constants (8 atoms): 1 s on 4 vCPUs (AMD EPYC).", "phonopy, phonon density of states from given force constants (8 atoms): 1 s on 4 vCPUs (AMD EPYC).", "phonopy, phonon dispersion from given force constants (8 atoms): 1 s on 4 vCPUs (AMD EPYC).", "Together these used 11 vCPU-hours."]}}